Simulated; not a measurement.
{"what": "the C 1s XPS line, atom by atom", "series": ["the C 1s line in this stack, by the atom's bonds and depth, with typical atoms of the commonest and the most unlike bondings", "the C 1s line of C in each bonding at an interface, from that of the 4H-SiC there, by the stack"], "stack": "SiO₂ on 4H-SiC(11-20)", "model": "The clean cell has 247 atoms and is 10.7 × 10.1 Å in the plane. It repeats 15 Å of 4H-SiC and 11 Å of amorphous SiO₂, with no vacuum. In the plane the 4H-SiC has r²SCAN's lattice constant (a = 3.078 Å). The film is one small, fully bonded network of about 2.2 g/cm³, which stands in for the glass. Interface 1 has seven Si–O, four C–Si and three C–O bonds to the film. Interface 2 has seven Si–O, five C–Si and two C–O bonds to the film. The cell is one of 48 networks that were annealed by switching bonds under a model of springs, with four H atoms on chosen sorts of site. The learned potential PET-MAD relaxed the lowest, and r²SCAN chose among eight for a low energy, a clean gap, a small field in the channel and a usual density. The cell was aged until 47 anneals and pushes with PET-MAD proposed nothing that r²SCAN put 0.01 eV lower. r²SCAN then relaxed its atoms and its period. A real interface has many local structures, and this is only one.", "method": "XPS binding energies by ΔSCF in VASP 6.6.1, with plane waves to 420 eV and PAW potentials, in the screened hybrid HSE06, the meta-GGA r²SCAN and the GGA PBEsol, each self-consistent. A binding energy is the total energy with one core electron taken from one atom, less the ground state's, with the atoms held. The valence electrons relax about the hole. The hole is spherical and has no spin, and the other core electrons are frozen, so there are no multiplets, spin–orbit splittings, satellites or widths. The structures were relaxed beforehand in our DFT code's HSE06. The runs have the one k-point (¼, ¼, ¼). The electron leaves the cell, and the hole's periodic images are removed by this study's own solution of Komsa and Pasquarello's model, with the layers' calculated optical permittivities. That leaves a lone hole at its nearest interface, with the thick layer on each side going on for ever, and with any layer of under 8.5 Å between them as it is. No layer has free carriers. The PAW files are C, H, O and Si_GW. VASP's warning from BRMIX comes once, as a charged cell's run starts from neutral atoms' densities, and is harmless there. Where mixing didn't settle, a run went on by direct minimisation, and any error from FEXCP is that first try's.", "known_errors": "Against measurements, this study's HSE06 values (r²SCAN's at metals) were off on average by 0.32 eV (28.4%) in 55 shifts of atoms at interfaces or defects (with the right sign in 50 of the 51 of 0.3 eV or more), 0.33 eV (12.1%) in 16 shifts between layers (with the right sign in 16 of the 16 of 0.3 eV or more) and 0.42 eV (42% of a typical shift of 1 eV) in 38 lines counted from another element's or from a metal's Fermi level. Our marks are 25% with nine right signs in ten for each of the first two groups, and 0.5 eV for the third. By those, the first misses. Without GeO₂'s values, whose miss led us to change Ge's PAW file, the first group was 0.29 eV (26.6%) off, and the first misses. 49 more measured values have no calculated one. A measured peak's assignment to a bonding is itself often inferred, and some were measured on another shell, as Ga's and Ge's 3d. As a test of the frozen core, HSE06's shifts between gas molecules were set against all-electron ΔSCF in PySCF: C 1s was, on average over 6 shifts, 0.09 eV (2%) off, mostly too large. In r²SCAN, a cell of twice the area moved six shifts in three clean stacks by up to 0.04 eV (4% of a shift of 1 eV), and a 4 × 4 mesh of k-points by up to 0.01. A shift between two layers includes this model's interface dipole. Its error can only be judged from the band offsets, which have the functional's own error too.", "conventions": "A shift is positive where the binding energy is higher, and counts from a layer's mean line in the clean stack: C 1s from that of the 4H-SiC. A mean line is that of the layer's regular inner atoms, with their mean initial state and the mean screening of up to three of them. A shift's initial-state part is that of the core's Kohn–Sham level in the ground state, and its final-state part is the rest, which comes from how the hole is screened. Each binding energy is calculated as a difference from the same line in a gas, and put on an absolute scale by the measured C 1s at 290.91 eV in CH₄ (as given in Huang, J. Chem. Theory Comput., 20, 7990, 2024). A shift uses no measured value. The valence edge of 4H-SiC is its bulk's, at the layer's middle in the clean stack, in each functional's own bands, and a crystal's includes spin–orbit coupling. Its distance from this cell's last filled level is our DFT code's, with r²SCAN's for PBEsol. A measurement from the Fermi level is higher by that level's height over the edge. An IAO charge is an atom's charge in our DFT code's intrinsic atomic orbitals, in HSE06, without the hole. Atoms keep their numbers in the clean stack. A depth counts from the plane that divides two layers, which an interface's own atoms can lie on either side of. Both interfaces are 4H-SiC(11-20) under SiO₂.", "mean_lines": [{"line": "C 1s", "layer": "4H-SiC", "inner_atoms": 48, "of_which_a_hole_counts_in_the_mean": 1, "shift_eV": "the zero", "C 1s binding energy from the valence edge of 4H-SiC, eV": {"HSE06": 281.5, "r²SCAN": 281.83, "PBEsol": 282.27}, "standard_deviation_of_their_initial_state_shifts_in_PBEsol_eV": 0.05, "slope_of_the_layer's_initial_state_shifts_along_z_in_PBEsol_eV_per_nm": -0.04, "part of the line that is screening by the other layers, in the continuum model, eV": 0.04}], "atoms_with_a_hole": [{"atom": "C160", "place": "0.8 Å into the 4H-SiC from interface 1", "bonds_angstrom": {"H161": 1.096, "Si147": 1.832, "Si159": 1.857, "Si143": 1.858}, "iao_charge": -1.04, "C 1s shift, eV": {"HSE06": -0.01, "r²SCAN": 0.03, "PBEsol": -0.02}, "parts_of_PBEsol's_shift_eV": {"initial_state": -0.53, "final_state": 0.51}}, {"atom": "C158", "place": "0.8 Å into the 4H-SiC from interface 1", "bonds_angstrom": {"Si139": 1.868, "Si185": 1.874, "Si157": 1.881, "Si151": 1.882}, "iao_charge": -1.15, "C 1s shift, eV": {"HSE06": 0.11, "r²SCAN": 0.11, "PBEsol": 0.12}, "parts_of_PBEsol's_shift_eV": {"initial_state": -0.15, "final_state": 0.27}}, {"atom": "C148", "place": "0.6 Å into the 4H-SiC from interface 1", "bonds_angstrom": {"O205": 1.469, "Si157": 1.883, "Si147": 1.9, "Si129": 1.928}, "iao_charge": -0.6, "C 1s shift, eV": {"HSE06": 1.65, "r²SCAN": 1.66, "PBEsol": 1.59}, "parts_of_PBEsol's_shift_eV": {"initial_state": 1.28, "final_state": 0.31}}, {"atom": "C80", "place": "6.8 Å into the 4H-SiC from interface 2", "bonds_angstrom": {"Si73": 1.882, "Si61": 1.888, "Si93": 1.888, "Si79": 1.894}, "iao_charge": -1.06, "C 1s shift, eV": {"HSE06": 0.01, "r²SCAN": 0.0, "PBEsol": 0.0}, "parts_of_PBEsol's_shift_eV": {"initial_state": 0.0, "final_state": 0.0}}], "agreement_of_the_functionals_on_those_shifts": {"margin": 0.1, "all methods": {"on_each_atom's_sign": {"agree": 2, "disagree": 0, "too_close_to_tell": 2}, "on_each_pair's_order": {"agree": 3, "disagree": 0, "too_close_to_tell": 3}}, "r²SCAN against HSE06": {"on_each_atom's_sign": {"agree": 2, "disagree": 0, "too_close_to_tell": 2}, "on_each_pair's_order": {"agree": 3, "disagree": 0, "too_close_to_tell": 3}, "mean_difference": 0.01, "mean_absolute_difference_as_percent_of_the_mean_size": 3.4, "mean_absolute_difference_in_changes_between_atoms_as_percent_of_their_mean_size": 3.1}, "PBEsol against HSE06": {"on_each_atom's_sign": {"agree": 2, "disagree": 0, "too_close_to_tell": 2}, "on_each_pair's_order": {"agree": 4, "disagree": 0, "too_close_to_tell": 2}, "mean_difference": -0.0175, "mean_absolute_difference_as_percent_of_the_mean_size": 5.1, "mean_absolute_difference_in_changes_between_atoms_as_percent_of_their_mean_size": 4.1}}, "PBEsol's initial-state shifts of all the C atoms, with no hole": [{"layer": "4H-SiC", "bonded_to": "three Si and one H", "atoms": 2, "mean_eV": -0.32, "range_eV": [-0.53, -0.11]}, {"layer": "4H-SiC", "bonded_to": "three Si and one O", "atoms": 5, "mean_eV": 1.21, "range_eV": [0.96, 1.48]}, {"layer": "4H-SiC", "bonded_to": "four Si", "atoms": 73, "mean_eV": -0.02, "range_eV": [-0.41, 0.47]}], "median minutes for one hole on 32 CPUs, with each functional starting from the last one's orbitals": {"PBEsol": 2.4, "r²SCAN": 3.0, "HSE06": 13.9}, "run_times": ["single points of the ground state in VASP, in PBEsol, then r²SCAN, then HSE06 (247 atoms): 1,082 s on 32 vCPUs (AMD EPYC).", "single points with a core hole in VASP, in PBEsol, then r²SCAN, then HSE06, 4 runs (247 atoms): 975 to 1,338 s each on 32 vCPUs (AMD EPYC, Intel Xeon)."]}